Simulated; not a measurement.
{"formula": "PbLuCuSe3", "space_group": "Cmcm", "property": "refractive index and optical absorption", "method": {"name": "r²SCAN by independent particles, moved to HSE06's gap, without excitons, local fields, phonons or spin–orbit coupling", "program": "dft", "known_error": "In our tests on 54 crystals with direct gaps over 1.2 eV, it missed the refractive index measured below the gap by 3% on average, while Abbe numbers were about a quarter too high, and absorption near the edge was often only half the measured."}, "notes": ["If p, d or f levels of Pb form a band edge, spin–orbit coupling mixes them, which can shrink the spread between polarisations.", "The onsets share the error of HSE06's gap. In our tests on 56 compounds of Tl, Pb or Bi, HSE06 without spin–orbit coupling missed the measured gap by 0.5 eV on average, and was usually too wide.", "Coordinates of k are in the reciprocal axes of the conventional cell.", "The remaining notes are on the crystal's structure and ground state.", "r²SCAN puts Cu's and Ag's filled d levels too high, so such a compound's gap is typically 0.6 to 1.1 eV too narrow, and can close.", "With spin–orbit coupling a gap in r²SCAN is usually too narrow, so it needn't be nearer the real one than the gap without."], "caution": "Some of these results are doubtful; see the notes after them.", "structure": {"cell": {"a": 4.012, "b": 13.524, "c": 10.418}, "sites": [["Pb", "4c", 0, 0.2432, 0.25], ["Lu", "4a", 0, 0, 0], ["Cu", "4c", 0, 0.5311, 0.25], ["Se", "4c", 0, 0.922, 0.25], ["Se", "8f", 0, 0.362, 0.5622]], "relaxed_in": "r²SCAN", "starting_structure": "a calculated one from the Materials Project"}, "values": {"refractive_index_at_long_wavelengths": 3.08, "electronic_permittivity": 9.52, "refractive_index_at_589_nm": 3.57, "refractive_index_at_589_nm_by_polarisation": {"along a": 3.72, "along b": 3.49, "along c": 3.5}, "birefringence_at_long_wavelengths": 0.129, "birefringence_at_589_nm": 0.23, "abbe_number": null, "onset_of_direct_absorption_at_1_per_μm_eV": 2.2, "onset_above_band_gap_eV": 0.35, "onset_of_direct_absorption_at_10_per_μm_eV": 2.71, "direct_absorption_at_589_nm_per_μm": 0, "efficiency_of_an_ideal_solar_cell_0.5_μm_thick_by_direct_absorption_percent": 14.7}, "ground_state": {"method": "r²SCAN", "program": "dft", "energy_above_hull_meV_per_atom": 0, "magnetic_order": "none"}, "notes_on_the_results": {"notes": ["Every transition is moved up by 0.52 eV, which makes the least direct gap 2.14 eV, as in HSE06. The band gap in HSE06 is 1.85 eV, and without phonons nothing is absorbed between the two.", "The transition across r²SCAN's least direct gap, at the zone-boundary point k = (0, 1, 0), is allowed: its Kane energy 2|p|²/m is 1.03 eV, as a mean over polarisations (3.1 along a, 0.00 along b and 0.00 along c).", "Some polarisation reaches 1 per μm at 2.15 eV, and at 2.49 eV all of them do, a spread of 0.34 eV. By axis, it is first reached at 2.15 eV along a, 2.49 eV along b and 2.32 eV along c.", "Up to 9 eV, the mean ε₂, smoothed, has peaks of 18 at 3.7 eV and 12 at 5.0 eV.", "The mean index rises by 0.5344 from 656 to 486 nm, for an Abbe number of 4.8, which doesn't count, since the crystal absorbs at or near those wavelengths.", "Sunlight (AM1.5G) offers 18.4 mA/cm² above the band gap of 1.85 eV, of which a film 500 nm thick on a mirror, with no reflection at its front, absorbs 10.5 by direct transitions. With only the radiative loss of a perfect absorber with that gap, a film's efficiency would be 14.7%.", "Spin–orbit coupling, which is left out, narrows the least direct gap by 0.30 eV, and may move the onsets by as much. The absorption at 589 nm could then be much stronger. A solar cell's efficiency could be far from this one."]}, "run_times": {"this_property": ["HSE06 single point with band energies (12 atoms, 81 k-points, bands at 9 k-points): 61 s on 16 vCPUs (AMD EPYC).", "r²SCAN single point with independent-particle optics, 2 runs (12 atoms, 81 k-points): 32 s (1 k-point for the optics, 31 empty bands) and 7.8 min (63 empty bands) on 4 vCPUs (AMD EPYC).", "Together these used 50 vCPU-minutes."]}}